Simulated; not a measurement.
{"formula": "FrEuF3", "space_group": "Pm-3m", "property": "Mössbauer parameters", "of": {"nucleus": "151Eu"}, "method": {"name": "r²SCAN", "program": "dft", "known_error": "In our tests its isomer shifts missed 26 measured ones by 1.3 mm/s on average, of a range of 14."}, "notes": ["The parameters are for atoms at rest. Velocities are for the γ ray of 21.54 keV.", "The isomer shift is against EuF₃, from the density at the nucleus by a straight line that is fitted to the measured shifts of 26 sites. It spreads the shifts of Eu(II) about half as widely again as they are measured. For Eu(III) it has held only in oxides and a fluoride. Beside Cl and Br, r²SCAN left that ion partly divalent, and its shift 4 mm/s too low.", "In a metal, Eu that is really trivalent or of intermediate valence can come out too nearly divalent, with a shift that is several mm/s too low.", "The line was fitted to shifts from −13.6 to +0.8 mm/s, so one outside that range may be further off.", "The values leave out spin–orbit coupling.", "The remaining notes are on the crystal's structure and ground state.", "Nearly all the compounds of Fr from which the hull is built are copies of like elements' compounds, so a missing competing phase is likelier than usual.", "r²SCAN can make the volume of a compound of divalent Eu 5% too small.", "r²SCAN can choose the wrong magnetic order in a metal."], "caution": "The crystal's structure or ground state is in some doubt; see the notes after the results.", "values": {"sites": {"Eu": {"isomer_shift_mm_per_s": -14.0, "quadrupole_coupling_mm_per_s": 0}}}, "structure": {"cell": {"a": 4.802}, "sites": [["Fr", "1a", 0, 0, 0], ["Eu", "1b", 0.5, 0.5, 0.5], ["F", "3c", 0, 0.5, 0.5]], "relaxed_in": "r²SCAN", "starting_structure": "a guess, made by putting other elements into another crystal's structure, with its cell estimated from like compounds, by learned potentials and a fit to DFT's volumes"}, "ground_state": {"method": "r²SCAN", "program": "dft", "energy_above_hull_meV_per_atom": 3, "magnetic_order": "ferromagnetic", "kind_of_order_is_decided_in_this_method": false}, "notes_on_the_results": {"notes": ["No hyperfine field is given, since in our tests at Eu and Gd its contact part was 3 to 8 times the whole measured field.", "The remaining notes are on the crystal's structure and ground state.", "The magnetic order is undecided, since the lowest states are too close to rank with confidence.", "r²SCAN puts europium's filled 4f states too high, which often closes a gap, and then makes its magnetic order unreliable. In that functional the crystal's electrons nearly fill whole bands, so the real one may well be a semiconductor.", "Spin–orbit coupling takes the ground state's density of states at the Fermi level from 0.23 to 0.00 per eV per atom."]}, "run_times": {"this_property": ["r²SCAN single point with electric field gradients, 2 runs (5 atoms, spin-polarised): 62 s (13×13×13 k-mesh) and 88 s (3,456 k-points) on 4 vCPUs (Intel Xeon)."]}}